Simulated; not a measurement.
{"formula": "Ca3Au2Ga4", "space_group": "C2/m", "property": "surface energy and work function", "of": {"face": "(2 0 -1)", "terminations": ["Ca, with Au at 0.37 Å beneath it as cut", "Au, with Ca at 1.12 Å beneath it as cut"]}, "method": {"name": "r²SCAN on a slab", "program": "dft", "known_error": "In our r²SCAN tests, work functions were 0.2 eV too low on average and up to 0.7 (37 faces of 16 crystals), and five elements' mean surface energies within 21% of measurement; compounds' are untested."}, "notes": ["The surface stress is rough: in our test on one face of a metal, it went from 0.8 to 1.9 N/m with the mesh and the thickness.", "The cut breaks 16.2 Ca–Au (3.10 to 3.15 Å), 16.2 Ca–Ga (3.04 to 3.33 Å), 5.4 Au–Ga (2.66 Å) and 2.7 Ca–Ca (3.66 Å) bonds per nm², for the two new faces together.", "The slab's two sides differ, so its energy and stress are their means, and any pair of numbers is in the order of the terminations.", "The slab is bare and stoichiometric. A learned potential (PET-OMat) chose its cut and starting positions, from which r²SCAN relaxed it, with its middle held. A reconstruction may have been missed, and no other thickness was tried.", "The values leave out spin–orbit coupling."], "structure": {"cell": {"a": 10.825, "b": 4.45, "c": 8.651, "beta": 111.84}, "sites": [["Ca", "2a", 0, 0, 0], ["Ca", "4i", 0.3191, 0, 0.3517], ["Au", "4i", 0.4021, 0, 0.7328], ["Ga", "4i", 0.0169, 0, 0.3593], ["Ga", "4i", 0.2549, 0, 0.9202]], "relaxed_in": "r²SCAN", "starting_structure": "a calculated one from the Alexandria database", "slab": {"atoms": 27, "thickness_A": 15.7, "surface_cell": {"a": 4.45, "b": 8.62, "gamma": 75.0}}}, "values": {"mean_surface_energy_J_per_m2": 1.05, "work_function_eV": [2.66, 3.69], "mean_tensile_surface_stress_averaged_over_directions_N_per_m": 0.1, "outer_atoms_move_out_from_slab_middle_A": [{"Ca": -0.08}, {"Au": -0.28}]}, "ground_state": {"method": "r²SCAN", "program": "dft", "energy_above_hull_meV_per_atom": 14, "magnetic_order": "none"}, "notes_on_the_results": {"notes": ["Another cut of this face gives 1.03 J/m²."]}, "run_times": {"this_property": ["The learned potential PET-OMat, first guess at the structure, which DFT may not use (9 atoms): 8 s on 4 vCPUs (AMD EPYC).", "The learned potential PET-OMat, screening and relaxations of candidate slabs, 3 runs (at most 112 atoms): from 1.7 min (1 face) to 5.9 min (15 faces) on 16 vCPUs, summing to 9.4 min.", "r²SCAN relaxation in a fixed cell, 6 runs (cell with vacuum): from 47 s (18 atoms, 81 k-points, 4 steps) to 4.0 min (54 atoms, 27 k-points, 5 steps) on 16 vCPUs, summing to 14 min.", "r²SCAN single point, 10 runs: from 29 s (9 atoms, 1,183 k-points) to 3.3 min (54 atoms, 52 k-points, cell with vacuum) on 16 vCPUs, summing to 16 min.", "Together these used 10 vCPU-hours.", "These runs were for 6 cuts of its faces together."]}}